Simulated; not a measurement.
{"formula": "RbIrF5", "space_group": "C2/c", "property": "orbital make-up of the electronic states", "method": {"name": "r²SCAN, with Löwdin's projections of the states", "program": "our DFT code", "known_error": "In our tests on 61 crystals, our DFT code and VASP agreed within 0.05 eV on a centre and 1 point on a share nine times in ten, but another choice of orbitals often changes a share by 10 to 60% of itself, and typically moves a centre by 0.1 eV, or by 0.3 for an early metal's d and 0.7 for a metal's p."}, "notes": ["Our DFT code projects the states on free atoms' orbitals, made orthogonal by Löwdin's method, and our own script averages over energy, so counts and shares are approximate.", "A shell's centre is the mean energy of the middle 80% of its filled states, over all its element's atoms, and its marks are the means around their 10% and 90% points. Its count includes its share of the bonds, so a formally empty shell has one too.", "What a shell has below the lowest energy that is counted, as in the 2s bands of N, O and F, is left out, so its count can be short.", "Energies are from the valence-band top, and states are counted down to −12 eV, or −17 for Rb 4p. A shell may have gaps between its marks, so its centre is a mean and needn't be a level. Weight in a distant band can pull a mark far out, and the centre too.", "The shares of the highest filled and the lowest empty state are means over any states that are degenerate with them. Those within 0.3 eV can differ, since a flatter band nearby can outweigh that state.", "The rest of the states lies in shells that aren't named, such as most elements' outer s, or in no orbital, as between the atoms. Most metals' empty p shells aren't projected on, so their neighbours' counts and shares take in part of that weight.", "These states are calculated without spin–orbit coupling, which would split Ir 5d and Rb 4p.", "The remaining notes are on the crystal's structure and ground state.", "With spin–orbit coupling a gap in r²SCAN is usually too narrow, so it needn't be nearer the real one than the gap without.", "The magnetic orders were compared without spin–orbit coupling, which is strong on Ir, and can change which is lowest.", "r²SCAN can choose the wrong magnetic order, or give one to a crystal that really has none."], "caution": "The crystal's structure or ground state is in some doubt; see the notes after the results.", "values": {"filled_shells": {"Rb 4p": {"electrons_per_atom": 6.0, "centre_eV": -8.91, "lower_mark_eV": -9.2, "upper_mark_eV": -8.2}, "Ir 5d": {"electrons_per_atom": 6.4, "centre_eV": -3.26, "lower_mark_eV": -7.1, "upper_mark_eV": -0.2}, "F 2p": {"electrons_per_atom": 5.6, "centre_eV": -4.51, "lower_mark_eV": -6.9, "upper_mark_eV": -2.4}}, "shares_within_0.3_eV_of_the_valence_band_top_percent": {"Ir 5d": 66, "F 2p": 33, "the rest": 1}, "shares_within_0.3_eV_of_the_conduction_band_bottom_percent": {"Ir 5d": 68, "F 2p": 31, "the rest": 1}, "shares_of_the_highest_filled_state_percent": {"Ir 5d": 65, "F 2p": 34, "the rest": 1}, "shares_of_the_lowest_empty_state_percent": {"Ir 5d": 68, "F 2p": 31, "the rest": 1}}, "structure": {"cell": {"a": 7.877, "b": 7.886, "c": 7.488, "beta": 93.87}, "sites": [["Rb", "4e", 0, 0.4656, 0.25], ["Ir", "4a", 0, 0, 0], ["F", "4e", 0, 0.0933, 0.25], ["F", "8f", 0.0652, 0.2265, 0.5675], ["F", "8f", 0.2356, 0.0583, 0.9906]], "relaxed_in": "r²SCAN", "starting_structure": "a calculated one from the Alexandria database"}, "ground_state": {"method": "r²SCAN", "program": "our DFT code", "energy_above_hull_meV_per_atom": 13, "magnetic_order": "antiferromagnetic"}, "notes_on_the_results": {"notes": ["The highest energy at which Rb 4p holds most of the states is −8.59 eV, with no empty range between that and the next filled states.", "The remaining notes are on the crystal's structure and ground state.", "The crystal lies 13 meV per atom above another structure of this formula, one built by analogy in space group P2_12_12_1.", "Without a U, the gap in r²SCAN of a compound with moments on an open d shell can be several times too narrow."]}, "run_times": {"this_property": ["Our DFT code, r²SCAN single point with density of states (28 atoms, 4×4×4 k-mesh, 392-point k-mesh for the density of states, spin-polarised): 3.0 min on 16 vCPUs (Intel Xeon)."]}}